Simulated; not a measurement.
{"series": "Capture at the (+2/+1) level of C_O in β-Ga₂O₃, alone and with a neighbouring defect", "what_changes": "the neighbour", "about": "These values are gathered from the members' own records, and the series may have further members that aren't given here. A pair of members is compared in the methods that have both. The methods disagree on it if two put it in opposite orders, each by more than any stated margin, and it's otherwise too close to tell if one is within that margin. Signs are counted likewise. A percentage is null where the mean size is within the margin. Agreement between methods doesn't show that they're right.", "quantities": [{"quantity": "the level above the valence band, in eV", "methods_and_checks": ["DFT, in supercells of 120 to 224 sites, with the screened hybrid HSE06, r²SCAN with 1/ε∞ of exact exchange (DD-r²SCAN), the middle-range hybrid HISS and plain r²SCAN. Each has its own band edges and its own curves, along the line between the two charges' minima. A small v is a vacancy. HSE06's levels passed their lab check, missing 55 measured ones, mostly in Si, Ge and GaN, by 0.13 eV on average (10% of the gap), while HISS's and r²SCAN's failed it. HSE06's differences within a host missed by 0.14 eV, nearly their own mean size, its only three in oxides were about 0.4 eV too shallow, and no gate oxide or silicon nitride was checked."], "members": [{"member": "C_O–H_i", "note": "It lies on site 1 of O's 3 kinds (3 Ga at a mean 1.91 Å in the crystal). +2 is never the stable charge. Its own record has further notes. In C_O–H_i(+2), C has left its site.", "HSE06": 1.96, "DD-r²SCAN": 2.77, "HISS": 2.65, "r²SCAN": 1.13}, {"member": "C_O–Li_Ga", "note": "It lies on site 2 of Ga's 2 kinds (6 O at a mean 2.00 Å in the crystal) and site 2 of O's 3 kinds (4 Ga at a mean 2.01 Å in the crystal). +1 is never the stable charge if another defect of the same atoms counts at -1. Its own record has further notes. In C_O–Li_Ga(+2), C has left its site. In C_O–Li_Ga(+1), C has left its site.", "HSE06": 3.66, "DD-r²SCAN": 4.32, "HISS": 4.31, "r²SCAN": 2.68}, {"member": "C_O–Li_i", "note": "It lies on site 3 of O's 3 kinds (3 Ga at a mean 1.87 Å in the crystal). +2 is never the stable charge. Its own record has further notes.", "HSE06": 1.67, "DD-r²SCAN": 2.44, "HISS": 2.31, "r²SCAN": 0.87}, {"member": "C_O–C_O", "note": "It lies on site 1 of O's 3 kinds (3 Ga at a mean 1.91 Å in the crystal) and site 1 of O's 3 kinds (3 Ga at a mean 1.91 Å in the crystal). Its own record has further notes. In C_O–C_O(+2), C has left its site.", "HSE06": 2.86, "DD-r²SCAN": 3.6, "HISS": 3.58, "r²SCAN": 1.93}, {"member": "C_O–N_O", "note": "It lies on site 1 of O's 3 kinds (3 Ga at a mean 1.91 Å in the crystal) and site 1 of O's 3 kinds (3 Ga at a mean 1.91 Å in the crystal). Its own record has further notes. In C_O–N_O(+2), C has left its site.", "HSE06": 2.43, "DD-r²SCAN": 3.23, "HISS": 3.09, "r²SCAN": 1.61}, {"member": "C_O–Cl_O", "note": "It lies on site 1 of O's 3 kinds (3 Ga at a mean 1.91 Å in the crystal) and site 3 of O's 3 kinds (3 Ga at a mean 1.87 Å in the crystal). +2 is never the stable charge. Its own record has further notes.", "HSE06": 1.67, "DD-r²SCAN": 2.44, "HISS": 2.3, "r²SCAN": 0.88}, {"member": "C_O–Ge_Ga", "note": "It lies on site 1 of Ga's 2 kinds (4 O at a mean 1.84 Å in the crystal) and site 3 of O's 3 kinds (3 Ga at a mean 1.87 Å in the crystal). +2 is never the stable charge. Its own record has further notes.", "HSE06": 1.32, "DD-r²SCAN": 2.1, "HISS": 1.97, "r²SCAN": 0.54}, {"member": "C_O–In_Ga", "note": "It lies on site 1 of O's 3 kinds (3 Ga at a mean 1.91 Å in the crystal) and site 2 of Ga's 2 kinds (6 O at a mean 2.00 Å in the crystal). +1 is never the stable charge. Its own record has further notes.", "HSE06": 2.43, "DD-r²SCAN": 3.07, "HISS": 3.08, "r²SCAN": 1.49}], "agreement": {"margin": 0.03, "all methods": {"on_each_member's_sign": {"agree": 8, "disagree": 0}, "on_each_pair's_order": {"agree": 26, "disagree": 0, "too_close_to_tell": 2}}, "DD-r²SCAN against HSE06": {"on_each_member's_sign": {"agree": 8, "disagree": 0}, "on_each_pair's_order": {"agree": 26, "disagree": 0, "too_close_to_tell": 2}, "mean_difference": 0.746, "mean_absolute_difference_as_percent_of_the_mean_size": 33.2, "mean_absolute_difference_in_changes_between_members_as_percent_of_their_mean_size": 8.0}, "HISS against HSE06": {"on_each_member's_sign": {"agree": 8, "disagree": 0}, "on_each_pair's_order": {"agree": 26, "disagree": 0, "too_close_to_tell": 2}, "mean_difference": 0.661, "mean_absolute_difference_as_percent_of_the_mean_size": 29.4, "mean_absolute_difference_in_changes_between_members_as_percent_of_their_mean_size": 3.6}, "r²SCAN against HSE06": {"on_each_member's_sign": {"agree": 8, "disagree": 0}, "on_each_pair's_order": {"agree": 26, "disagree": 0, "too_close_to_tell": 2}, "mean_difference": -0.859, "mean_absolute_difference_as_percent_of_the_mean_size": 38.2, "mean_absolute_difference_in_changes_between_members_as_percent_of_their_mean_size": 10.2}}}, {"quantity": "the mean of the two charges' relaxation energies, in eV", "methods_and_checks": ["DFT, in supercells of 120 to 224 sites, with the screened hybrid HSE06, r²SCAN with 1/ε∞ of exact exchange (DD-r²SCAN), the middle-range hybrid HISS and plain r²SCAN. Each has its own band edges and its own curves, along the line between the two charges' minima. A small v is a vacancy. These missed their lab check: 20 in HSE06, mostly in GaN, were too large by 0.17 eV on average (53% of their mean), as an offset and not a factor, though changes within a host were good to 28%."], "members": [{"member": "C_O–H_i", "note": "It lies on site 1 of O's 3 kinds (3 Ga at a mean 1.91 Å in the crystal). +2 is never the stable charge. Its own record has further notes. In C_O–H_i(+2), C has left its site.", "HSE06": 1.71, "DD-r²SCAN": 1.88, "HISS": 1.96, "r²SCAN": 1.55}, {"member": "C_O–Li_Ga", "note": "It lies on site 2 of Ga's 2 kinds (6 O at a mean 2.00 Å in the crystal) and site 2 of O's 3 kinds (4 Ga at a mean 2.01 Å in the crystal). +1 is never the stable charge if another defect of the same atoms counts at -1. Its own record has further notes. In C_O–Li_Ga(+2), C has left its site. In C_O–Li_Ga(+1), C has left its site. HSE06's, DD-r²SCAN's, HISS's and r²SCAN's rest on an extended curve.", "HSE06": 1.61, "DD-r²SCAN": 1.69, "HISS": 1.72, "r²SCAN": 1.46}, {"member": "C_O–Li_i", "note": "It lies on site 3 of O's 3 kinds (3 Ga at a mean 1.87 Å in the crystal). +2 is never the stable charge. Its own record has further notes.", "HSE06": 1.33, "DD-r²SCAN": 1.47, "HISS": 1.53, "r²SCAN": 1.19}, {"member": "C_O–C_O", "note": "It lies on site 1 of O's 3 kinds (3 Ga at a mean 1.91 Å in the crystal) and site 1 of O's 3 kinds (3 Ga at a mean 1.91 Å in the crystal). Its own record has further notes. In C_O–C_O(+2), C has left its site. r²SCAN's rests on an extended curve.", "HSE06": 1.41, "DD-r²SCAN": 1.51, "HISS": 1.58, "r²SCAN": 1.29}, {"member": "C_O–N_O", "note": "It lies on site 1 of O's 3 kinds (3 Ga at a mean 1.91 Å in the crystal) and site 1 of O's 3 kinds (3 Ga at a mean 1.91 Å in the crystal). Its own record has further notes. In C_O–N_O(+2), C has left its site.", "HSE06": 1.2, "DD-r²SCAN": 1.29, "HISS": 1.35}, {"member": "C_O–Cl_O", "note": "It lies on site 1 of O's 3 kinds (3 Ga at a mean 1.91 Å in the crystal) and site 3 of O's 3 kinds (3 Ga at a mean 1.87 Å in the crystal). +2 is never the stable charge. Its own record has further notes.", "HSE06": 1.37, "DD-r²SCAN": 1.51, "HISS": 1.56, "r²SCAN": 1.23}, {"member": "C_O–Ge_Ga", "note": "It lies on site 1 of Ga's 2 kinds (4 O at a mean 1.84 Å in the crystal) and site 3 of O's 3 kinds (3 Ga at a mean 1.87 Å in the crystal). +2 is never the stable charge. Its own record has further notes. r²SCAN's rests on an extended curve.", "HSE06": 1.33, "DD-r²SCAN": 1.48, "HISS": 1.55}, {"member": "C_O–In_Ga", "note": "It lies on site 1 of O's 3 kinds (3 Ga at a mean 1.91 Å in the crystal) and site 2 of Ga's 2 kinds (6 O at a mean 2.00 Å in the crystal). +1 is never the stable charge. Its own record has further notes.", "HSE06": 1.32, "DD-r²SCAN": 1.41, "HISS": 1.45, "r²SCAN": 1.2}]}, {"quantity": "the classical barrier to capturing an electron, in eV, where the level is in the gap and the curves give one under 2.5", "methods_and_checks": ["DFT, in supercells of 120 to 224 sites, with the screened hybrid HSE06, r²SCAN with 1/ε∞ of exact exchange (DD-r²SCAN), the middle-range hybrid HISS and plain r²SCAN. Each has its own band edges and its own curves, along the line between the two charges' minima. A small v is a vacancy. These missed their lab check: half of 16 in HSE06 were 0.12 to 2.3 eV where the measured activation energy is under 0.09, so a high one doesn't show that the real capture is slow."], "members": [{"member": "C_O–H_i", "note": "It lies on site 1 of O's 3 kinds (3 Ga at a mean 1.91 Å in the crystal). +2 is never the stable charge. Its own record has further notes. In C_O–H_i(+2), C has left its site. r²SCAN's rests on an extended curve.", "HSE06": 0.02, "DD-r²SCAN": 0.09, "HISS": 0.06, "r²SCAN": 0.0}, {"member": "C_O–Li_Ga", "note": "It lies on site 2 of Ga's 2 kinds (6 O at a mean 2.00 Å in the crystal) and site 2 of O's 3 kinds (4 Ga at a mean 2.01 Å in the crystal). +1 is never the stable charge if another defect of the same atoms counts at -1. Its own record has further notes. In C_O–Li_Ga(+2), C has left its site. In C_O–Li_Ga(+1), C has left its site. HSE06's, DD-r²SCAN's, HISS's and r²SCAN's rest on an extended curve.", "DD-r²SCAN": 0.03, "HISS": 0.06}, {"member": "C_O–Li_i", "note": "It lies on site 3 of O's 3 kinds (3 Ga at a mean 1.87 Å in the crystal). +2 is never the stable charge. Its own record has further notes. HSE06's rests on an extended curve."}, {"member": "C_O–C_O", "note": "It lies on site 1 of O's 3 kinds (3 Ga at a mean 1.91 Å in the crystal) and site 1 of O's 3 kinds (3 Ga at a mean 1.91 Å in the crystal). Its own record has further notes. In C_O–C_O(+2), C has left its site. DD-r²SCAN's and r²SCAN's rest on an extended curve.", "HSE06": 0.01, "DD-r²SCAN": 0.04, "HISS": 0.01, "r²SCAN": 0.03}, {"member": "C_O–N_O", "note": "It lies on site 1 of O's 3 kinds (3 Ga at a mean 1.91 Å in the crystal) and site 1 of O's 3 kinds (3 Ga at a mean 1.91 Å in the crystal). Its own record has further notes. In C_O–N_O(+2), C has left its site. r²SCAN's rests on an extended curve.", "HSE06": 0.06, "r²SCAN": 0.02}, {"member": "C_O–Cl_O", "note": "It lies on site 1 of O's 3 kinds (3 Ga at a mean 1.91 Å in the crystal) and site 3 of O's 3 kinds (3 Ga at a mean 1.87 Å in the crystal). +2 is never the stable charge. Its own record has further notes."}, {"member": "C_O–Ge_Ga", "note": "It lies on site 1 of Ga's 2 kinds (4 O at a mean 1.84 Å in the crystal) and site 3 of O's 3 kinds (3 Ga at a mean 1.87 Å in the crystal). +2 is never the stable charge. Its own record has further notes. r²SCAN's rests on an extended curve."}, {"member": "C_O–In_Ga", "note": "It lies on site 1 of O's 3 kinds (3 Ga at a mean 1.91 Å in the crystal) and site 2 of Ga's 2 kinds (6 O at a mean 2.00 Å in the crystal). +1 is never the stable charge. Its own record has further notes. HSE06's, DD-r²SCAN's and r²SCAN's rest on an extended curve.", "HSE06": 0.05, "r²SCAN": 0.02}]}, {"quantity": "the classical barrier to capturing a hole, in eV, where the level is in the gap and the curves give one under 2.5", "methods_and_checks": ["DFT, in supercells of 120 to 224 sites, with the screened hybrid HSE06, r²SCAN with 1/ε∞ of exact exchange (DD-r²SCAN), the middle-range hybrid HISS and plain r²SCAN. Each has its own band edges and its own curves, along the line between the two charges' minima. A small v is a vacancy. These missed their lab check: half of 16 in HSE06 were 0.12 to 2.3 eV where the measured activation energy is under 0.09, so a high one doesn't show that the real capture is slow."], "members": [{"member": "C_O–H_i", "note": "It lies on site 1 of O's 3 kinds (3 Ga at a mean 1.91 Å in the crystal). +2 is never the stable charge. Its own record has further notes. In C_O–H_i(+2), C has left its site.", "HSE06": 0.09, "r²SCAN": 0.01}, {"member": "C_O–Li_Ga", "note": "It lies on site 2 of Ga's 2 kinds (6 O at a mean 2.00 Å in the crystal) and site 2 of O's 3 kinds (4 Ga at a mean 2.01 Å in the crystal). +1 is never the stable charge if another defect of the same atoms counts at -1. Its own record has further notes. In C_O–Li_Ga(+2), C has left its site. In C_O–Li_Ga(+1), C has left its site."}, {"member": "C_O–Li_i", "note": "It lies on site 3 of O's 3 kinds (3 Ga at a mean 1.87 Å in the crystal). +2 is never the stable charge. Its own record has further notes. DD-r²SCAN's rests on an extended curve.", "HSE06": 0.05, "r²SCAN": 0.01}, {"member": "C_O–C_O", "note": "It lies on site 1 of O's 3 kinds (3 Ga at a mean 1.91 Å in the crystal) and site 1 of O's 3 kinds (3 Ga at a mean 1.91 Å in the crystal). Its own record has further notes. In C_O–C_O(+2), C has left its site."}, {"member": "C_O–N_O", "note": "It lies on site 1 of O's 3 kinds (3 Ga at a mean 1.91 Å in the crystal) and site 1 of O's 3 kinds (3 Ga at a mean 1.91 Å in the crystal). Its own record has further notes. In C_O–N_O(+2), C has left its site.", "r²SCAN": 0.09}, {"member": "C_O–Cl_O", "note": "It lies on site 1 of O's 3 kinds (3 Ga at a mean 1.91 Å in the crystal) and site 3 of O's 3 kinds (3 Ga at a mean 1.87 Å in the crystal). +2 is never the stable charge. Its own record has further notes. DD-r²SCAN's rests on an extended curve.", "HSE06": 0.05, "r²SCAN": 0.01}, {"member": "C_O–Ge_Ga", "note": "It lies on site 1 of Ga's 2 kinds (4 O at a mean 1.84 Å in the crystal) and site 3 of O's 3 kinds (3 Ga at a mean 1.87 Å in the crystal). +2 is never the stable charge. Its own record has further notes. r²SCAN's rests on an extended curve.", "HSE06": 0.0, "HISS": 0.09, "r²SCAN": 0.07}, {"member": "C_O–In_Ga", "note": "It lies on site 1 of O's 3 kinds (3 Ga at a mean 1.91 Å in the crystal) and site 2 of Ga's 2 kinds (6 O at a mean 2.00 Å in the crystal). +1 is never the stable charge. Its own record has further notes.", "r²SCAN": 0.02}]}]}